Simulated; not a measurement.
{"formula": "BaTeS2", "space_group": "Imm2", "property": "infrared spectrum", "method": {"name": "r²SCAN+rVV10, from the harmonic vibrations at Γ and the Born charges, with the response to a field in r²SCAN", "program": "dft", "known_error": "In our tests of r²SCAN on 200 measured infrared and Raman lines of 41 crystals, half of the frequencies were within 1.6% and nine in ten within 7%, soft ones worst, but no intensity was compared with a measurement."}, "notes": ["Only a few kinds of bond are examined in naming a mode's motion, so it may also stretch others.", "The lines are at their harmonic, transverse frequencies. Stability away from Γ wasn't calculated. Intensities are areas, averaged over directions and for a mole of the formula as it's written. A relative one has the largest as 100, and is null where symmetry forbids the line. Brackets give the direction of the field that is absorbed. Only the main shares of the kinetic energy are given.", "The values leave out spin–orbit coupling.", "The remaining notes are on the crystal's structure and ground state.", "Without spin–orbit coupling, a narrow gap in r²SCAN+rVV10 of a compound of Sb, Te, Hg or Tl can be too wide as well as too narrow."], "caution": "The crystal's structure or ground state is in some doubt; see the notes after the results.", "values": {"infrared_active_lines": 8, "strongest_line_cm-1": 330, "its_intensity_km_per_mol": 218, "total_intensity_km_per_mol": 688, "highest_polar_longitudinal_frequency_cm-1": 358, "lines": [{"frequency_cm-1": 52, "symmetry": "B1 (∥ a)", "relative_intensity": 0, "raman_active": true, "kinetic_energy": "Te 60%, S 21%, Ba 19%", "motion": "turns TeS₂ groups"}, {"frequency_cm-1": 77, "symmetry": "B2 (∥ b)", "relative_intensity": 2, "raman_active": true, "kinetic_energy": "Te 43%, Ba 41%, S 16%"}, {"frequency_cm-1": 85, "symmetry": "A1 (∥ c)", "relative_intensity": 22, "raman_active": true, "kinetic_energy": "Ba 55%, Te 36%"}, {"frequency_cm-1": 127, "symmetry": "A2", "relative_intensity": null, "raman_active": true, "kinetic_energy": "S 100%", "motion": "turns TeS₂ groups"}, {"frequency_cm-1": 146, "symmetry": "B1 (∥ a)", "relative_intensity": 71, "raman_active": true, "kinetic_energy": "S 59%, Ba 40%"}, {"frequency_cm-1": 172, "symmetry": "B2 (∥ b)", "relative_intensity": 67, "raman_active": true, "kinetic_energy": "S 83%, Ba 17%", "motion": "turns TeS₂ groups"}, {"frequency_cm-1": 221, "symmetry": "A1 (∥ c)", "relative_intensity": 41, "raman_active": true, "kinetic_energy": "S 87%", "motion": "bends TeS₂ groups"}, {"frequency_cm-1": 330, "symmetry": "B2 (∥ b)", "relative_intensity": 100, "raman_active": true, "kinetic_energy": "S 81%, Te 19%", "motion": "stretches Te–S antisymmetrically"}, {"frequency_cm-1": 355, "symmetry": "A1 (∥ c)", "relative_intensity": 13, "raman_active": true, "kinetic_energy": "S 84%, Te 16%", "motion": "stretches Te–S symmetrically"}]}, "structure": {"cell": {"a": 5.018, "b": 8.851, "c": 5.477}, "sites": [["Ba", "2a", 0, 0, 0], ["Te", "2b", 0, 0.5, 0.0164], ["S", "4d", 0, 0.3016, 0.3168]], "relaxed_in": "r²SCAN+rVV10", "starting_structure": "a calculated one from the Alexandria database"}, "ground_state": {"method": "r²SCAN+rVV10", "program": "dft", "energy_above_hull_meV_per_atom": 62, "magnetic_order": "none"}, "notes_on_the_results": {"notes": ["By symmetry, the optical modes are A2, seen in Raman spectra alone; and 3A1 + 2B1 + 3B2, seen in both Raman and infrared spectra.", "The Born charges, as means over directions and each element's atoms, are 2.66 for Ba, 0.56 for Te and −1.61 for S. A line's dipole needn't follow from the mean Born charges, since their principal values run from −0.46 to 1.81 for Te and from −2.20 to −1.23 for S.", "The remaining notes are on the crystal's structure and ground state.", "The crystal's relaxation moved far from the starting structure.", "The crystal's relaxation began in space group Cm with 4 atoms in the primitive cell, and ended within 0.03 Å of the higher symmetry of space group Imm2."]}, "run_times": {"this_property": ["r²SCAN+rVV10 finite-difference Γ-point phonons with their ground state (4 atoms, 180 k-points): 3.2 min on 16 vCPUs (Intel Xeon).", "r²SCAN DFPT permittivity and Born charges with their ground state (4 atoms, 180 k-points, 720-point k-mesh for the field's response in a reduced basis, 1,920-point k-mesh for the sum of the electric susceptibility): 2.3 min on 16 vCPUs (Intel Xeon).", "Together these used 87 vCPU-minutes."]}}